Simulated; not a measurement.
{"formula": "CeRh3", "space_group": "Pm-3m", "property": "magnetic order and moments", "units": {"net spin moment": "μB per formula unit"}, "notes": ["The measured volume is a single paper's, mostly at room temperature, and other papers' can differ from it by 1 or 2%.", "A ground state's magnetic order is among collinear orders.", "A ground state's net spin moment is of the spins alone.", "A hybrid's magnetic order is among a few collinear orders from r²SCAN's search.", "The starting structure is a measured one from the Crystallography Open Database, with 4 atoms in the primitive cell.", "Each ground state has the lowest of a few collinear magnetic orders, which needn't be the real crystal's.", "A method without structure_from relaxed the crystal itself. Its time sums all of its runs on this crystal, with any search of magnetic orders. A method with structure_from starts from that ground state, whose runs its time leaves out, and so does one with relaxed_again_from, which then relaxes the crystal by its own method. Runs on elements and free atoms, which many crystals share, are mostly left out too. Machines differ, so like runs' times can differ severalfold. K-points are counted before symmetry."], "calculated": {"the local density approximation": [{"method": "LDA", "program": "our DFT code", "values": {"magnetic order": "none", "net spin moment": 0.0}, "volume_above_measured_percent": -4.0, "vCPU_hours": 0.34, "longest_run": "Our DFT code, LDA single point (8 atoms, 432 k-points, spin-polarised, light settings): 72 s on 4 vCPUs (Intel Xeon)"}], "GGAs": [{"method": "AM05", "program": "VASP 6.6.1", "values": {"magnetic order": "none", "net spin moment": 0.0}, "volume_above_measured_percent": -2.3}, {"method": "BLYP", "program": "our DFT code", "values": {"magnetic order": "none", "net spin moment": 0.0}, "volume_above_measured_percent": 9.4, "vCPU_hours": 0.34, "longest_run": "Our DFT code, BLYP single point (8 atoms, 216 k-points, spin-polarised, light settings): 61 s on 4 vCPUs (Intel Xeon)"}, {"method": "PBE", "program": "VASP 6.6.1", "values": {"magnetic order": "none", "net spin moment": 0.0}, "volume_above_measured_percent": 2.8}, {"method": "PBE", "program": "our DFT code", "values": {"magnetic order": "none", "net spin moment": 0.0}, "volume_above_measured_percent": 2.8, "vCPU_hours": 0.29, "longest_run": "Our DFT code, PBE single point (8 atoms, 216 k-points, spin-polarised, light settings): 51 s on 4 vCPUs (Intel Xeon)"}, {"method": "PBEsol", "program": "our DFT code", "values": {"magnetic order": "none", "net spin moment": 0.0}, "volume_above_measured_percent": -1.8, "vCPU_hours": 0.1, "longest_run": "Our DFT code, PBEsol relaxation (4 atoms, 3,456 k-points, 4 steps): 40 s on 4 vCPUs (Intel Xeon)"}, {"method": "PBEsol", "program": "VASP 6.6.1", "values": {"magnetic order": "none", "net spin moment": 0.0}, "volume_above_measured_percent": -1.8}, {"method": "revPBE", "program": "our DFT code", "values": {"magnetic order": "none", "net spin moment": 0.0}, "volume_above_measured_percent": 4.3, "vCPU_hours": 0.27, "longest_run": "Our DFT code, revPBE single point (8 atoms, 216 k-points, spin-polarised, light settings): 51 s on 4 vCPUs (Intel Xeon)"}, {"method": "RPBE", "program": "our DFT code", "values": {"magnetic order": "none", "net spin moment": 0.0}, "volume_above_measured_percent": 5.0, "vCPU_hours": 0.29, "longest_run": "Our DFT code, RPBE single point (8 atoms, 216 k-points, spin-polarised, light settings): 51 s on 4 vCPUs (Intel Xeon)"}], "GGAs with dispersion forces": [{"method": "BEEF-vdW", "program": "VASP 6.6.1", "values": {"magnetic order": "none", "net spin moment": 0.0}, "volume_above_measured_percent": 5.1}, {"method": "optB86b-vdW", "program": "VASP 6.6.1", "values": {"magnetic order": "none", "net spin moment": 0.0}, "volume_above_measured_percent": 0.6}, {"method": "optB88-vdW", "program": "VASP 6.6.1", "values": {"magnetic order": "none", "net spin moment": 0.0}, "volume_above_measured_percent": 3.1}, {"method": "PBE+D3", "program": "our DFT code", "values": {"magnetic order": "none", "net spin moment": 0.0}, "volume_above_measured_percent": -0.8, "vCPU_hours": 0.11, "longest_run": "Our DFT code, PBE+D3 relaxation (4 atoms, 3,456 k-points, 4 steps): 41 s on 4 vCPUs (Intel Xeon)"}, {"method": "rev-vdW-DF2", "program": "VASP 6.6.1", "values": {"magnetic order": "none", "net spin moment": 0.0}, "volume_above_measured_percent": 0.9}, {"method": "revPBE+D3", "program": "our DFT code", "values": {"magnetic order": "none", "net spin moment": 0.0}, "volume_above_measured_percent": -2.3, "vCPU_hours": 0.11, "longest_run": "Our DFT code, revPBE+D3 relaxation (4 atoms, 3,456 k-points, 4 steps): 42 s on 4 vCPUs (Intel Xeon)"}, {"method": "rVV10", "program": "VASP 6.6.1", "values": {"magnetic order": "none", "net spin moment": 0.0}, "volume_above_measured_percent": 6.5}, {"method": "vdW-DF-cx", "program": "VASP 6.6.1", "values": {"magnetic order": "none", "net spin moment": 0.0}, "volume_above_measured_percent": -1.0}, {"method": "vdW-DF2", "program": "VASP 6.6.1", "values": {"magnetic order": "none", "net spin moment": 0.0}, "volume_above_measured_percent": 14.1}, {"method": "vdW-DF3-opt2", "program": "VASP 6.6.1", "values": {"magnetic order": "none", "net spin moment": 0.0}, "volume_above_measured_percent": 0.6}], "meta-GGAs": [{"method": "LAK", "program": "VASP 6.6.1", "values": {"magnetic order": "none", "net spin moment": 0.0}, "volume_above_measured_percent": 6.9}, {"method": "MS2", "program": "VASP 6.6.1", "values": {"magnetic order": "none", "net spin moment": 0.0}, "volume_above_measured_percent": -1.5}, {"method": "OFR2", "program": "VASP 6.6.1", "values": {"magnetic order": "none", "net spin moment": 0.0}, "volume_above_measured_percent": -1.0}, {"method": "revTPSS", "program": "VASP 6.6.1", "values": {"magnetic order": "none", "net spin moment": 0.0}, "volume_above_measured_percent": -1.4}, {"method": "r²SCAN", "program": "our DFT code", "values": {"magnetic order": "none", "net spin moment": 0.0}, "volume_above_measured_percent": 0.6, "vCPU_hours": 0.62, "longest_run": "Our DFT code, r²SCAN single point (8 atoms, 216 k-points, spin-polarised, light settings): 79 s on 4 vCPUs (Intel Xeon)"}, {"method": "r²SCAN", "program": "VASP 6.6.1", "values": {"magnetic order": "none", "net spin moment": 0.0}, "volume_above_measured_percent": 0.8}, {"method": "r²SCAN+D3", "program": "our DFT code", "values": {"magnetic order": "none", "net spin moment": 0.0}, "volume_above_measured_percent": -0.9, "vCPU_hours": 0.67, "longest_run": "Our DFT code, r²SCAN+D3 single point (8 atoms, 216 k-points, spin-polarised, light settings): 89 s on 4 vCPUs (Intel Xeon)"}, {"method": "r²SCAN+D4", "program": "our DFT code", "values": {"magnetic order": "none", "net spin moment": 0.0}, "volume_above_measured_percent": -0.4, "vCPU_hours": 0.62, "longest_run": "Our DFT code, r²SCAN+D4 single point (8 atoms, 216 k-points, spin-polarised, light settings): 81 s on 4 vCPUs (Intel Xeon)"}, {"method": "r²SCAN+rVV10", "program": "our DFT code", "values": {"magnetic order": "none", "net spin moment": 0.0}, "volume_above_measured_percent": -0.6, "vCPU_hours": 0.41, "longest_run": "Our DFT code, r²SCAN+rVV10 relaxation (4 atoms, 9×9×9 k-mesh, spin-polarised, 5 steps): 1.7 min on 4 vCPUs (Intel Xeon)"}, {"method": "r²SCAN-L", "program": "VASP 6.6.1", "values": {"magnetic order": "none", "net spin moment": 0.0}, "volume_above_measured_percent": 3.2}, {"method": "SCAN", "program": "VASP 6.6.1", "values": {"magnetic order": "none", "net spin moment": 0.0}, "volume_above_measured_percent": -0.5}], "hybrid functionals": [{"method": "B3LYP", "program": "our DFT code", "qualified_as": {"magnetic order": "with moments that are too faint to trust"}, "values": {"magnetic order": "ferromagnetic", "net spin moment": 0.16}, "volume_above_measured_percent": 4.6, "vCPU_hours": 4.5, "longest_run": "Our DFT code, B3LYP single point (4 atoms, 500 k-points, spin-polarised): 3.6 min on 16 vCPUs (AMD EPYC)"}, {"method": "HSE06", "program": "our DFT code", "values": {"magnetic order": "none", "net spin moment": 0.0}, "volume_above_measured_percent": -1.3, "vCPU_hours": 2.7, "longest_run": "Our DFT code, HSE06 relaxation (4 atoms, 500 k-points, 5 steps): 3.4 min on 16 vCPUs (Intel Xeon)"}, {"method": "HSE06+D3", "program": "our DFT code", "values": {"magnetic order": "none", "net spin moment": 0.0}, "volume_above_measured_percent": -5.6, "vCPU_hours": 2.3, "longest_run": "Our DFT code, HSE06+D3 relaxation (4 atoms, 500 k-points, 6 steps): 3.5 min on 16 vCPUs (Intel Xeon)"}, {"method": "HSEsol", "program": "our DFT code", "values": {"magnetic order": "none", "net spin moment": 0.0}, "volume_above_measured_percent": -3.8, "vCPU_hours": 2.6, "longest_run": "Our DFT code, HSEsol single point (4 atoms, 500 k-points, spin-polarised): 2.8 min on 16 vCPUs (AMD EPYC)"}, {"method": "PBE0", "program": "our DFT code", "values": {"magnetic order": "none", "net spin moment": 0.0}, "volume_above_measured_percent": -1.1, "vCPU_hours": 2.4, "longest_run": "Our DFT code, PBE0 single point (4 atoms, 500 k-points, spin-polarised): 3.6 min on 16 vCPUs (AMD EPYC)"}, {"method": "r²SCAN0", "program": "our DFT code", "values": {"magnetic order": "none", "net spin moment": 0.0}, "volume_above_measured_percent": -2.0, "vCPU_hours": 2.2, "longest_run": "Our DFT code, r²SCAN0 single point (4 atoms, 500 k-points, spin-polarised): 1.8 min on 16 vCPUs (AMD EPYC)"}, {"method": "r²SCANh", "program": "our DFT code", "values": {"magnetic order": "none", "net spin moment": 0.0}, "volume_above_measured_percent": -0.5, "vCPU_hours": 2.8, "longest_run": "Our DFT code, r²SCANh relaxation (4 atoms, 500 k-points, 5 steps): 4.7 min on 16 vCPUs (Intel Xeon)"}]}, "without_a_value": [{"methods": ["r²SCAN in ABINIT"], "why": "Our set-up doesn't run it."}]}